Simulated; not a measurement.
{"formula": "Ca3V2O8", "space_group": "C2/m", "property": "a calculation that gave no result", "of": {"calculation": "band gap's change with temperature"}, "method": {"name": "the non-adiabatic theory of Allen, Heine and Cardona, with r²SCAN's electrons and harmonic phonons from displaced atoms in a supercell", "program": "VASP 6.6.1, and our DFT code for the ground state and the response to a field"}, "notes": ["The remaining notes are on the crystal's structure and ground state.", "In our tests on thirteen oxides of pentavalent V, the gap in r²SCAN was from 13% narrower than the measured one to 30% wider, and more often wider."], "structure": {"cell": {"a": 9.819, "b": 5.498, "c": 6.838, "beta": 114.37}, "sites": [["Ca", "2a", 0, 0, 0], ["Ca", "4i", 0.1763, 0, 0.5851], ["V", "4i", 0.3943, 0, 0.2079], ["O", "4i", 0.2577, 0, 0.3055], ["O", "4i", 0.3177, 0, 0.9387], ["O", "8j", -0.0013, 0.2407, 0.2947]], "relaxed_in": "r²SCAN", "starting_structure": "a calculated one from the Materials Project"}, "ground_state": {"method": "r²SCAN", "program": "our DFT code", "energy_above_hull_meV_per_atom": 0, "magnetic_order": "none"}, "notes_on_the_results": {"notes": ["In r²SCAN it has an imaginary phonon, of 6i meV, away from Γ, so there are no harmonic vibrations to average over. So soft a mode depends on the functional and the meshes, and needn't mean that the crystal distorts."]}, "run_times": {"this_calculation": ["Our DFT code, r²SCAN single point (13 atoms, 60 k-points): 14 s on 4 vCPUs (Intel Xeon).", "Our DFT code, r²SCAN DFPT permittivity and Born charges with their ground state (13 atoms, 60 k-points): 95 s on 16 vCPUs (Intel Xeon).", "The learned potential PET-OMAD, relaxation, and quasi-harmonic phonons in supercells (13-atom unit cell): 2.7 min on 4 vCPUs (Intel Xeon).", "The learned potential PET-MAD, relaxation, and quasi-harmonic phonons in supercells (13-atom unit cell): 4.0 min on 4 vCPUs (Intel Xeon)."]}}